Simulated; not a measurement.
{"formula": "KSn(C2O4)F", "space_group": "P2_1/c", "property": "surface energy and band edges", "of": {"face": "(1 0 1)", "termination": "2 O (out of 3 O), with SnC at 0.25 Å, C at 0.88 Å, O (out of 3 O) at 0.97 Å and OF at 1.29 Å beneath it as cut"}, "method": {"name": "r²SCAN+rVV10 on a slab, with HSE06 for the band edges that are marked so", "program": "dft", "known_error": "In our tests on ten faces, ionisation energies were on average 0.4 eV off in HSE06 and 0.8 in r²SCAN, and up to 1.1 and 1.7 too low (MgO), and seven faces' affinities 0.3 and 0.4 eV off on average, and up to 0.9 and 1.2; the surface energy is untested."}, "notes": ["Layers, chains or molecules can stay where the learned potential left them, with forces under the limit, so the outer atoms' moves are unsure.", "The cut isn't flat, but goes round some atoms.", "The cut breaks 5.0 K–O (2.75 to 2.95 Å), 1.7 K–F (2.80 Å) and 1.7 Sn–O (2.48 Å) bonds per nm², besides 1.7 Sn–O (2.76 Å) contacts, for the two new faces together.", "The slab is bare and stoichiometric. A learned potential (PET-OMat) chose its cut and starting positions, from which r²SCAN+rVV10 relaxed it, with its middle held. A reconstruction may have been missed.", "The values leave out spin–orbit coupling.", "The remaining notes are on the crystal's structure and ground state.", "The gap in r²SCAN+rVV10 is typically 20 to 30% too narrow, by our tests."], "caution": "Some of these results are doubtful; see the notes after them.", "values": {"surface_energy_J_per_m2": 0.27, "ionisation_energy_eV": 6.09, "electron_affinity_eV": 3.27, "ionisation_energy_hse06_eV": 6.48, "electron_affinity_hse06_eV": 2.79, "gap_at_face_eV": 2.82, "tensile_surface_stress_averaged_over_directions_N_per_m": 0.2, "outer_atoms_move_out_from_slab_middle_A": {"O": {"least": -0.43, "greatest": -0.24}}}, "structure": {"cell": {"a": 7.683, "b": 9.52, "c": 7.6, "beta": 112.05}, "sites": [["K", "4e", 0.1159, 0.3218, 0.416], ["Sn", "4e", 0.3512, 0.6839, 0.4534], ["C", "4e", 0.256, 0.517, 0.0513], ["C", "4e", 0.2929, 0.502, 0.8649], ["O", "4e", 0.2307, 0.0873, 0.6334], ["O", "4e", 0.2572, 0.6448, 0.1071], ["O", "4e", 0.3248, 0.1139, 0.3125], ["O", "4e", 0.2877, 0.6188, 0.7782], ["F", "4e", 0.0764, 0.627, 0.3664]], "relaxed_in": "r²SCAN+rVV10", "starting_structure": "a measured one from the Crystallography Open Database", "slab": {"atoms": 180, "thickness_A": 21.4, "surface_cell": {"a": 9.52, "b": 12.67, "gamma": 90.0}}}, "ground_state": {"method": "r²SCAN+rVV10", "program": "dft", "energy_above_hull_meV_per_atom": 126, "magnetic_order": "none"}, "notes_on_the_results": {"notes": ["Another cut of this face, which the learned potential puts about as low or lower, wasn't calculated to the end or failed a check.", "The remaining notes are on the crystal's structure and ground state.", "Its volume ends 7% smaller than in the measured structure from which it began. The calculation leaves out thermal and zero-point expansion."]}, "run_times": {"this_property": ["The learned potential PET-OMat, first guess at the structure, which DFT may not use (36 atoms): 12 s on 4 vCPUs (Intel Xeon).", "The learned potential PET-OMat, screening and relaxations of candidate slabs, 4 runs: from 5.5 min (at most 128 atoms, 1 face) to 13 min (at most 128 atoms, 12 faces) on 16 vCPUs, summing to 37 min.", "r²SCAN+rVV10 relaxation in a fixed cell, 7 runs (cell with vacuum): from 57 s (72 atoms, 6 k-points, 10 steps) to 3.1 min (180 atoms, 4 k-points, 7 steps) on 16 vCPUs (AMD EPYC), summing to 12 min.", "r²SCAN+rVV10 single point, 13 runs: from 10 s (36 atoms, 36 k-points) to 2.2 min (180 atoms, 6 k-points, cell with vacuum) on 16 vCPUs (AMD EPYC), summing to 8.6 min.", "r²SCAN+rVV10 single point with band energies, 4 runs: from 9 s (36 atoms, 20 k-points, bands at 1 k-point) to 5.9 min (180 atoms, 6 k-points, bands at 12 k-points, cell with vacuum) on 16 vCPUs (AMD EPYC), summing to 11 min.", "HSE06 single point with band energies (36 atoms, 20 k-points, bands at 3 k-points): 36 s on 16 vCPUs (AMD EPYC).", "HSE06 single point, 3 runs (cell with vacuum): from 53 s (108 atoms, 1 k-point) to 2.1 min (108 atoms, 2 k-points) on 16 vCPUs (AMD EPYC), summing to 4.8 min.", "Together these used 20 vCPU-hours.", "These runs were for 4 cuts of its faces together."]}}